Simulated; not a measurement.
{"formula": "BaZnF6", "space_group": "R-3m", "property": "altermagnetism and spin splitting", "method": {"name": "r²SCAN", "program": "dft", "known_error": "Its classing of a given order agreed with a second analysis for all 137 antiferromagnets in our tests, so it is as sure as the calculated order and structure."}, "notes": ["In the calculated order, spins are opposed in half of the Zn–Zn pairs at 4.89 Å and in all at 6.36 Å. The real crystal's pattern can be another.", "The remaining notes are on the crystal's structure and ground state.", "r²SCAN can choose the wrong magnetic order, or give one to a crystal that really has none."], "caution": "The crystal's structure or ground state is in some doubt; see the notes after the results.", "structure": {"cell": {"a": 7.424, "c": 7.057}, "sites": [["Ba", "3a", 0, 0, 0], ["Zn", "3b", 0, 0, 0.5], ["F", "18h", 0.1156, 0.8844, 0.6612]], "relaxed_in": "r²SCAN", "starting_structure": "a calculated one from the Alexandria database"}, "values": {"is_altermagnet": false, "largest_spin_moment_within_a_sphere_μB": 0.44}, "ground_state": {"method": "r²SCAN", "program": "dft", "energy_above_hull_meV_per_atom": 75, "magnetic_order": "antiferromagnetic"}, "notes_on_the_results": {"notes": ["It isn't an altermagnet, since a translation takes one spin's atoms to the other's, which makes the two spins' bands the same at every k-point. None of the orders that were searched is one.", "The remaining notes are on the crystal's structure and ground state.", "The crystal's relaxation began in space group C2/m with 8 atoms in the primitive cell, and ended within 0.03 Å of the higher symmetry of space group R-3m.", "In r²SCAN, a gap as narrow as this crystal's is often half the real one, or less."]}}